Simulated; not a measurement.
{"formula": "Cs3Na2CeBr9", "space_group": "P-3m1", "property": "effective masses", "method": {"name": "r²SCAN+rVV10 without spin–orbit coupling or phonons, as the bare bands' conductivity masses, averaged over each edge's carriers at 300 K", "program": "The DFT code and BoltzTraP2 26.3.1"}, "notes": ["A carrier's mass is the harmonic mean over directions.", "The distance to the next band is the least at one k-point, among the states within 0.1 eV of the edge.", "A density-of-states mass gives the effective density of states at 300 K, and can lie under the conductivity mass where a band isn't parabolic.", "Spin–orbit coupling splits a degenerate valence top, and can make the holes' density-of-states mass lighter.", "Values are capped at 50 mₑ. A heavier mass is only rough, and the interpolation's noise can make it far too light.", "The remaining notes are on the crystal's structure and ground state.", "r²SCAN leaves the 4f electron of trivalent Ce at the Fermi level, which can make an insulator a metal. A partly filled 4f shell has several states in r²SCAN, and a calculation can end in one that is up to 0.1 eV per atom above the lowest."], "caution": "Some of these results are doubtful; see the notes after them.", "structure": {"cell": {"a": 7.974, "c": 9.826}, "sites": [["Cs", "1a", 0, 0, 0], ["Cs", "2d", "1/3", "2/3", 0.2861], ["Na", "2d", "1/3", "2/3", 0.8487], ["Ce", "1b", 0, 0, 0.5], ["Br", "3e", 0.5, 0, 0], ["Br", "6i", 0.1649, 0.8351, 0.6607]], "relaxed_in": "r²SCAN+rVV10", "starting_structure": "a calculated one from the Alexandria database"}, "values": {"electron_mass_mₑ": "over 50", "electron_masses_by_direction_mₑ": {"in the ab plane": "over 50", "along c": "over 50"}, "electron_density_of_states_mass_mₑ": 27, "effective_density_of_conduction_states_at_300_K_per_cm3": 3.5e+21, "conduction_bottom_at": "A", "distance_to_the_next_conduction_band_eV": 0.16, "hole_mass_mₑ": 2.9, "hole_masses_by_direction_mₑ": {"in the ab plane": 1.9, "along c": "over 50"}, "hole_density_of_states_mass_mₑ": 8.6, "effective_density_of_valence_states_at_300_K_per_cm3": 6.3e+20, "valence_top_at": "A", "distance_to_the_next_valence_band_eV": 0.0}, "ground_state": {"method": "r²SCAN+rVV10", "program": "dft", "energy_above_hull_meV_per_atom": 41, "magnetic_order": "none"}, "notes_on_the_results": {"notes": ["Electrons, whose edge lies at A: 52000 mₑ in the ab plane and 18000 along c, with a harmonic mean of 31000. Their density-of-states mass, with all bands and valleys, is 27.1 mₑ. At the edge's own wavevector, the next band lies 0.16 eV higher. Among the states within 0.1 eV of the edge, that vertical distance is no smaller.", "Holes, whose edge lies at A: 1.92 mₑ in the ab plane and 720 along c, with a harmonic mean of 2.88. Their density-of-states mass, with all bands and valleys, is 8.57 mₑ. Two bands meet at the edge, to within 5 meV.", "The gap of these bands, 0.32 eV, is well under HSE06's with spin–orbit coupling, 1.14, so their edges may be other states than the real ones, or have other shapes.", "The conduction band may be cerium's 4f, which r²SCAN misplaces.", "A check of the slopes at some points suggests that the interpolation makes the electrons about 10% too light.", "The remaining notes are on the crystal's structure and ground state.", "In r²SCAN+rVV10, a gap as narrow as this crystal's is often half the real one, or less.", "Its Ce comes out tetravalent, with no moment, which is doubtful in a compound without N, O, F or Cl: in our tests Ce was trivalent in all 30 such compounds that had a gap and a measured structure, though most of their formulas ask for that. So the real crystal, if it exists, may have moments on Ce, and then a narrower gap or none, whatever the method's usual error."], "on_the_method": {"known_error": "We have no test on bands as narrow as its electrons', whose masses depend strongly on the functional, and whose real carriers often hop as small polarons."}}, "run_times": {"this_property": ["r²SCAN+rVV10 single point with band energies, 5 runs (15 atoms, 4×4×4 k-mesh): from 11 s (bands at 20 k-points) to 50 s (bands at 320 k-points) on 16 vCPUs (Intel Xeon), summing to 2.6 min.", "r²SCAN+rVV10 single point with band energies (15 atoms, 4×4×4 k-mesh, bands at 1 k-point): 9 s on 4 vCPUs (AMD EPYC).", "BoltzTraP2, band interpolation and Boltzmann transport (15 atoms, 10 bands, 360 irreducible k-points): 6 s on 4 vCPUs (Intel Xeon).", "Together these used 42 vCPU-minutes."]}}